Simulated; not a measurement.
{"formula": "Sc2TiCu", "space_group": "P4/mmm", "property": "magnetic ordering temperature, exchange couplings and magnons", "method": {"name": "r²SCAN linear response, with a classical Monte Carlo", "program": "The DFT code and UppASD 6.0.2"}, "notes": ["The spins are turned slightly, with all the electrons free to relax, and the energy is mapped on E = −Σ J e·e over pairs of unit vectors, so a positive J favours parallel spins.", "The Curie–Weiss temperature is much rougher than an ordering temperature, and can have the wrong sign where couplings compete.", "A coupling's neighbours are the number of such pairs that an atom of its first site has, on average.", "The remaining notes are on the crystal's structure and ground state.", "r²SCAN can give a metal moments that are too large, or that the real one lacks, and can choose the wrong order."], "caution": "Some of these results are doubtful; see the notes after them.", "values": {"neel_temperature_K": 416, "mean_field_temperature_K": 604, "curie_weiss_temperature_K": -388, "model_keeps_the_order": true, "magnon_bandwidth_meV": 188, "fastest_magnon_speed_km_per_s": 57, "mean_spins_with_what_they_induce_μB": {"Ti": 2.37}, "chief_couplings": [{"pair": "Ti–Ti", "distance_Å": 3.16, "neighbours": 4, "spins": "opposed", "J_meV": -36.3}, {"pair": "Ti–Ti", "distance_Å": 4.47, "neighbours": 4, "spins": "parallel", "J_meV": -13.3}, {"pair": "Ti–Ti", "distance_Å": 6.32, "neighbours": 4, "spins": "parallel", "J_meV": 12.0}, {"pair": "Ti–Ti", "distance_Å": 7.07, "neighbours": 8, "spins": "opposed", "J_meV": 1.5}, {"pair": "Ti–Ti", "distance_Å": 8.29, "neighbours": 8, "spins": "opposed", "J_meV": 1.9}, {"pair": "Ti–Ti", "distance_Å": 9.94, "neighbours": 8, "spins": "parallel", "J_meV": 3.1}]}, "structure": {"cell": {"a": 3.162, "c": 7.662}, "sites": [["Sc", "2g", 0, 0, 0.2789], ["Ti", "1c", 0.5, 0.5, 0], ["Cu", "1d", 0.5, 0.5, 0.5]], "relaxed_in": "r²SCAN", "starting_structure": "a calculated one from the Alexandria database"}, "ground_state": {"method": "r²SCAN", "program": "dft", "energy_above_hull_meV_per_atom": 98, "magnetic_order": "antiferromagnetic"}, "notes_on_the_results": {"notes": ["In this calculation it is a metal.", "All of one atom's couplings add up to: Ti +156 meV. In such a sum each counts as positive where it favours this order. The model fades them out between 12 and 24 Å, and each sum is of the faded ones, though the chief couplings are given whole. In the model, parallel spins lie 128 meV per spin above this order, with the structure held.", "In the model this order is stable against every small turn, so no spiral, canting or other order lies lower.", "Couplings that oppose this order cancel 39% of those that favour it. The Monte Carlo's figure is sensitive to errors in that share.", "The magnons are from linear spin-wave theory without anisotropy. The long waves' speed in the slowest direction couldn't be settled. The higher magnons would be broadened by the electrons' spin flips.", "The response is on a k-mesh of 576 points, with a smearing of 0.1 eV.", "A metal's distant couplings converge slowly. In our test on 142 metals of up to 16 atoms, by the force theorem, a k-mesh 1.5 times as fine, with the couplings faded out by 36 Å, changed the mean-field temperature by a median 1%. It changed those stiffnesses and magnon speeds that we would give as values by a median 3%, and one in ten by over 14%, and it reversed the order's stability against small turns in 9 of the metals."]}, "run_times": {"this_property": ["r²SCAN single point (8 atoms, 100 k-points, spin-polarised, light settings): 11 s on 4 vCPUs (Intel Xeon).", "r²SCAN single point with exchange couplings (8 atoms, 576 k-points, spin-polarised): 12 min on 8 vCPUs (Intel Xeon).", "UppASD, classical Heisenberg Monte Carlo temperature scan with the model's ground state and spin waves (2 spins and 742 couplings per cell, supercells of some thousands of spins): 6.2 min on 2 vCPUs (AMD EPYC).", "Together these used 1.8 vCPU-hours."]}}